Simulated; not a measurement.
{"material": "amorphous Sn₆₀Zn₃₃Al₇ oxide", "nominal_atomic_percent": {"Al": 2.66, "O": 62.05, "Sn": 22.77, "Zn": 12.52}, "how_its_cells_were_made": "The learned potential PET-MAD-S 1.6 cooled 6 melts of about 100 atoms (starting temperature 3000 to 3600 K) at 66 to 240 K/ps, with its pressure corrected to DFT's, to 45% of their starting temperature, and then to 300 K in a few ps. VASP, in r²SCAN+rVV10 without spin, then relaxed each glass's atoms and volume at 0 K. Springs kept the hot anions from pairing. So fast a quench leaves more disorder than a real glass has, and the composition may really crystallise or unmix.", "cell": "Number 2 of 6. One cell's values scatter about the glass's.", "atoms_in_the_cell": {"Al": 4, "O": 62, "Sn": 22, "Zn": 12}, "structure": {"method": "A learned potential's quench, last relaxed in r²SCAN+rVV10 by our DFT code.", "cubic_cell_side_angstrom": 10.708, "positions_angstrom": {"Al": [[8.03, 1.7, 3.22], [2.57, 5.23, 2.3], [2.57, 3.3, 7.12], [6.13, 9.27, 0.23]], "O": [[2.24, 9.98, 10.5], [3.82, 9.25, 3.37], [4.11, 2.93, 8.08], [3.4, 5.05, 6.58], [5.81, 0.19, 10.22], [2.48, 2.03, 10.26], [2.02, 4.3, 8.71], [6.77, 8.77, 3.79], [7.81, 9.84, 0.8], [0.93, 9.83, 7.76], [2.78, 1.28, 2.18], [0.09, 9.5, 4.83], [7.13, 5.67, 8.38], [9.92, 5.32, 1.07], [1.41, 3.52, 2.78], [9.54, 0.88, 6.34], [10.57, 0.79, 1.29], [2.86, 5.15, 4.06], [6.09, 4.04, 3.52], [5.15, 10.47, 5.83], [6.63, 1.75, 7.47], [6.39, 8.3, 9.43], [5.51, 6.4, 4.36], [9.6, 5.02, 9.31], [8.76, 0.1, 3.4], [2.81, 8.0, 8.13], [0.4, 6.33, 7.24], [0.84, 1.38, 4.34], [6.53, 1.33, 4.12], [8.07, 5.72, 3.24], [8.9, 2.99, 4.05], [2.27, 4.49, 0.62], [1.37, 6.63, 2.39], [1.49, 9.46, 2.31], [5.33, 0.11, 1.95], [6.58, 7.4, 1.18], [10.45, 8.98, 10.25], [10.52, 5.39, 4.56], [1.23, 3.74, 6.0], [8.72, 3.84, 6.8], [3.75, 0.03, 8.29], [10.47, 1.13, 9.21], [3.83, 2.68, 5.28], [1.32, 6.96, 10.09], [1.76, 1.64, 7.32], [4.28, 5.43, 1.81], [7.9, 2.28, 1.52], [8.23, 10.69, 8.9], [2.33, 7.48, 5.49], [6.14, 4.01, 6.07], [5.21, 2.76, 10.4], [4.4, 8.72, 0.58], [9.22, 7.68, 8.25], [5.08, 7.79, 6.78], [7.69, 9.06, 6.32], [7.95, 2.83, 9.4], [8.04, 6.24, 5.83], [10.62, 3.18, 0.05], [4.52, 5.75, 9.53], [2.53, 10.16, 5.52], [6.98, 4.89, 0.58], [9.81, 8.08, 2.43]], "Sn": [[1.28, 2.28, 1.19], [6.15, 5.77, 2.38], [1.77, 0.58, 9.05], [0.78, 0.35, 6.07], [3.78, 9.34, 6.85], [10.04, 6.18, 2.83], [9.08, 5.78, 7.55], [0.47, 8.02, 8.51], [1.55, 5.66, 5.64], [0.7, 5.0, 10.11], [3.35, 10.17, 1.52], [4.58, 4.59, 4.89], [6.62, 7.64, 5.48], [9.41, 10.63, 10.54], [8.68, 3.82, 0.28], [6.39, 6.41, 10.07], [1.94, 8.74, 4.1], [8.81, 1.69, 7.99], [3.65, 3.9, 9.92], [5.5, 10.31, 3.87], [5.18, 1.37, 8.83], [7.78, 4.43, 4.87]], "Zn": [[8.79, 10.07, 5.2], [2.6, 2.19, 3.92], [10.7, 0.0, 3.07], [0.1, 3.26, 4.45], [4.02, 6.42, 7.76], [6.19, 1.58, 0.92], [6.82, 3.82, 7.91], [3.16, 8.16, 10.0], [8.15, 8.94, 2.44], [5.6, 1.86, 5.78], [0.62, 8.14, 1.06], [7.75, 8.97, 8.23]]}}, "density": {"method": "The volume that VASP's r²SCAN+rVV10 gave after the learned potential's quench.", "known_error": "It was 4% from the measured density (root mean square) in 45 oxide glasses and dense films.", "g_per_cm3": 6.08}, "thermal_conductivity": {"method": "Calculated by the harmonic theory of Allen and Feldman, in r²SCAN+rVV10 without spin, by our plane-wave PAW DFT code. That relaxed the cell's atoms again at its volume, to 0.003 eV/Å, and found its force constants by perturbation theory, at 500 eV and Γ. They were interpolated to 4×4×4 wavevectors, with the long-ranged forces of the Born charges. A mode's diffusivity sums its couplings to the others by the heat flux, and we gave that sum's delta function a Gaussian's standard deviation of 1.1 meV, which is four spacings of the lower half of the modes. The modes have Bose–Einstein statistics, and the structure is frozen at every temperature. Anharmonicity, the long free paths of sound waves, any electrons' heat and a film's interfaces are left out.", "known_error": "It usually reads low, and it failed its check on films. For about 55 bulk oxide glasses at room temperature, it gave a median 0.8 of the measured value, and 0.65 to 1.1 for eight in ten. About a quarter of those were measured as diffusivities, which we multiplied by our own heat capacities. For 19 oxide and nitride films the median was 0.8 too, but that range was 0.5 to 1.6, and it predicted the changes between one laboratory's films no better than assuming none. In–Zn and In–Ga–Zn oxides read 0.45 to 0.75, and no oxide of Hf or Zr could be checked. Other temperatures are nearly unchecked, and the cold values can be much lower still, as Si₃N₄'s was at 100 K.", "cautions": ["Some of these results are doubtful; see the notes after them."], "at_300_k_w_per_m_k": 0.856, "along_x_y_and_z_at_300_k_w_per_m_k": [0.815, 0.796, 0.959], "by_temperature_w_per_m_k": {"100 K": 0.474, "150 K": 0.626, "200 K": 0.731, "250 K": 0.805, "300 K": 0.856, "400 K": 0.921, "500 K": 0.956, "600 K": 0.977}, "notes_on_the_results": {"cautions": ["In this cell, some interpolated modes away from Γ are imaginary, and are left out."]}}, "dielectric_response": {"method": "Perturbation theory in r²SCAN+rVV10 by our DFT code, on a shifted 2×2×2 mesh, with the ions' part from the harmonic modes at Γ. One soft mode can dominate that part in a cell.", "known_error": "These weren't themselves checked against measurements. In 356 oxide cells both constants were a median 2% above those of a method in VASP, whose static constant erred by about 25% against measured oxides. That one was 1.6 to 1.8 times too high for five of nine films with much La or Zr, and only 0.4 to 0.6 of the four highest measured constants, those of Nb₂O₅, SrTa₂O₆, LaLuO₃ and a bismuth borate.", "electronic_dielectric_constant": 4.12, "static_dielectric_constant": 15.2, "mean_born_charges_e": {"Al": 3.13, "O": -2.04, "Sn": 3.99, "Zn": 2.19}}, "notes_on_the_results": {"remarks": ["1 of the 6 melts showed Bragg peaks at first, and ended amorphous only when cooled again, faster."]}, "run_times": ["r²SCAN+rVV10 relaxation, perturbation theory with a field and Allen–Feldman sums in our DFT code (100 atoms): 628 s on 16 vCPUs (AMD EPYC)."]}